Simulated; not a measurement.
{"material": "amorphous Mg₀.₆Ti₀.₄O₁.₄ on 4H-SiC", "family": "amorphous insulators on GaN and silicon carbide", "design": {"channel": "4H-SiC", "host": "Mg", "guest": "Ti", "share": 0.4, "nitrogen": 0}, "what": "one periodic stack of amorphous Mg₀.₆Ti₀.₄O₁.₄ and 4H-SiC(0001), with two interfaces", "formula": "Mg27Ti18C120H24O75Si120", "method": "Quenched from the melt with the learned potential PET-MAD, and partly relaxed in r²SCAN with the channel's inner planes held. The barriers use this stack's line-up, HSE06 edges for the channel, and dielectric-dependent PBE0 edges for the vibrating glass. The channel is two mirrored halves, whose backs are capped with hydrogen and face each other across a gap.", "check_against_measurements": {"summary": "Barriers for holes were compared with 18 photoemission values from three groups, mostly of simple oxides on GaN. A change of insulator within one group's values was 0.63 eV off, against 1.03 eV for predicting no change, but among the metal oxides alone it was hardly better than predicting no change. Barriers for electrons failed the same check (1.6 eV off, no better than no change), and oxynitrides, the interface's own dipole and the other properties are unchecked.", "properties": {"barrier for holes": {"bar": "missed, with an error in a change of 0.63 eV, where 0.5 was allowed and predicting no change gives 1.03", "least_change_taken_as_resolved": "0.65 eV"}}, "failed": {"barrier for electrons": "an error in a change of 1.63 eV, against a bar of 0.50 and 1.60 for predicting no change"}}, "known_limit": "Against 12 measured cases on GaN and SiC, ten of this method's conduction edges were within about 0.8 eV, as often high as low. MgO's was about 3 eV too low, and that of an oxide of Al and Ti 1.5 eV too high. So a change in the barrier for electrons between insulators was no better than predicting none.", "caveats": ["By our own rule, a cell is partly crystallised if its cations' strongest Bragg peak is over half a perfect crystal's. Glassy ones have 0.15 to 0.4 of it, and some lie between.", "The hybrid's gaps of these glasses can miss those of real films by about 2 eV either way. Silica's is 9.9 eV against a measured 8.9 (Afanas'ev and Stesmans, 2000), and MgO's barriers on GaN are 2.3 eV for holes and 0.1 for electrons, against a measured 1.2 and 2.8 (Supardan and colleagues, 2019)."], "why_null": "On GaN, this method put the conduction edge about 3 eV too low for MgO, and 1.5 eV too high for an oxide of Al and Ti, so it gives no barrier for electrons for insulators like those.", "quench_ps": 13.8, "partly_crystallised": false, "strongest_bragg_peak_of_the_cations": 0.212, "barriers_ev": {"electrons": null, "holes": 3.142}, "r2scan_gap_at_one_k_point_ev": 0.94, "largest_force_left_ev_angstrom": 0.041, "structure_from_learned_potential": {"lattice_angstrom": [[9.228, 5.328, 0.0], [-9.228, 5.328, 0.0], [0.0, 0.0, 45.723]], "sites_fractional": [["Si", 0.0005, 0.5064, 0.5997], ["Si", 0.1668, 0.8372, 0.5993], ["Si", 0.9981, 0.0061, 0.6], ["Si", 0.1644, 0.3363, 0.6005], ["Si", 0.3289, 0.669, 0.6001], ["Si", 0.3353, 0.172, 0.5992], ["Si", 0.4982, 0.5019, 0.5989], ["Si", 0.6627, 0.8346, 0.5988], ["Si", 0.4967, 0.0043, 0.6003], ["Si", 0.6649, 0.3391, 0.5998], ["Si", 0.832, 0.6734, 0.6009], ["Si", 0.8295, 0.1705, 0.5989], ["C", 0.1655, 0.6706, 0.5853], ["C", 0.3317, 0.0037, 0.5857], ["C", 0.1672, 0.1709, 0.5863], ["C", 0.3315, 0.5031, 0.5861], ["C", 0.4958, 0.8361, 0.5861], ["C", 0.4992, 0.3368, 0.585], ["C", 0.665, 0.6683, 0.5857], ["C", 0.8308, 0.0027, 0.585], ["C", 0.6628, 0.1705, 0.5858], ["C", 0.8332, 0.5053, 0.5864], ["C", 0.9997, 0.8378, 0.5865], ["C", 0.9989, 0.3379, 0.5861], ["Si", 0.1665, 0.6673, 0.5443], ["Si", 0.3331, 0.0006, 0.5444], ["Si", 0.1667, 0.1674, 0.5448], ["Si", 0.3328, 0.5005, 0.5447], ["Si", 0.4992, 0.8338, 0.5447], ["Si", 0.4998, 0.3337, 0.5442], ["Si", 0.6666, 0.6668, 0.5445], ["Si", 0.8329, 0.0003, 0.5443], ["Si", 0.6658, 0.1672, 0.5446], ["Si", 0.8334, 0.501, 0.5448], ["Si", 0.9998, 0.8339, 0.5449], ["Si", 1.0, 0.3343, 0.5447], ["C", 0.1667, 0.5, 0.5306], ["C", 0.3333, 0.8333, 0.5306], ["C", 0.1667, 1.0, 0.5306], ["C", 0.3333, 0.3333, 0.5306], ["C", 0.5, 0.6667, 0.5306], ["C", 0.5, 0.1667, 0.5306], ["C", 0.6667, 0.5, 0.5306], ["C", 0.8333, 0.8333, 0.5306], ["C", 0.6667, 1.0, 0.5306], ["C", 0.8333, 0.3333, 0.5306], ["C", 0.0, 0.6667, 0.5306], ["C", 0.0, 0.1667, 0.5306], ["Si", 0.1667, 0.5, 0.4892], ["Si", 0.3333, 0.8333, 0.4892], ["Si", 0.1667, 1.0, 0.4892], ["Si", 0.3333, 0.3333, 0.4892], ["Si", 0.5, 0.6667, 0.4892], ["Si", 0.5, 0.1667, 0.4892], ["Si", 0.6667, 0.5, 0.4892], ["Si", 0.8333, 0.8333, 0.4892], ["Si", 0.6667, 1.0, 0.4892], ["Si", 0.8333, 0.3333, 0.4892], ["Si", 0.0, 0.6667, 0.4892], ["Si", 0.0, 0.1667, 0.4892], ["C", 0.1667, 0.6667, 0.4754], ["C", 0.3333, 0.0, 0.4754], ["C", 0.1667, 0.1667, 0.4754], ["C", 0.3333, 0.5, 0.4754], ["C", 0.5, 0.8333, 0.4754], ["C", 0.5, 0.3333, 0.4754], ["C", 0.6667, 0.6667, 0.4754], ["C", 0.8333, 0.0, 0.4754], ["C", 0.6667, 0.1667, 0.4754], ["C", 0.8333, 0.5, 0.4754], ["C", 0.0, 0.8333, 0.4754], ["C", 0.0, 0.3333, 0.4754], ["Si", 0.1667, 0.6667, 0.4341], ["Si", 0.3333, 0.0, 0.4341], ["Si", 0.1667, 0.1667, 0.4341], ["Si", 0.3333, 0.5, 0.4341], ["Si", 0.5, 0.8333, 0.4341], ["Si", 0.5, 0.3333, 0.4341], ["Si", 0.6667, 0.6667, 0.4341], ["Si", 0.8333, 0.0, 0.4341], ["Si", 0.6667, 0.1667, 0.4341], ["Si", 0.8333, 0.5, 0.4341], ["Si", 0.0, 0.8333, 0.4341], ["Si", 0.0, 0.3333, 0.4341], ["C", 1.0, 0.5, 0.4205], ["C", 0.1667, 0.8333, 0.4205], ["C", 0.0, 0.0, 0.4205], ["C", 0.1667, 0.3333, 0.4205], ["C", 0.3333, 0.6667, 0.4205], ["C", 0.3333, 0.1667, 0.4205], ["C", 0.5, 0.5, 0.4205], ["C", 0.6667, 0.8333, 0.4205], ["C", 0.5, 1.0, 0.4205], ["C", 0.6667, 0.3333, 0.4205], ["C", 0.8333, 0.6667, 0.4205], ["C", 0.8333, 0.1667, 0.4205], ["Si", 1.0, 0.5, 0.3791], ["Si", 0.1667, 0.8333, 0.3791], ["Si", 0.0, 0.0, 0.3791], ["Si", 0.1667, 0.3333, 0.3791], ["Si", 0.3333, 0.6667, 0.3791], ["Si", 0.3333, 0.1667, 0.3791], ["Si", 0.5, 0.5, 0.3791], ["Si", 0.6667, 0.8333, 0.3791], ["Si", 0.5, 1.0, 0.3791], ["Si", 0.6667, 0.3333, 0.3791], ["Si", 0.8333, 0.6667, 0.3791], ["Si", 0.8333, 0.1667, 0.3791], ["C", 0.1667, 0.6667, 0.3653], ["C", 0.3333, 0.0, 0.3653], ["C", 0.1667, 0.1667, 0.3653], ["C", 0.3333, 0.5, 0.3653], ["C", 0.5, 0.8333, 0.3653], ["C", 0.5, 0.3333, 0.3653], ["C", 0.6667, 0.6667, 0.3653], ["C", 0.8333, 0.0, 0.3653], ["C", 0.6667, 0.1667, 0.3653], ["C", 0.8333, 0.5, 0.3653], ["C", 0.0, 0.8333, 0.3653], ["C", 0.0, 0.3333, 0.3653], ["H", 0.1667, 0.6667, 0.3419], ["H", 0.3333, 0.0, 0.3419], ["H", 0.1667, 0.1667, 0.3419], ["H", 0.3333, 0.5, 0.3419], ["H", 0.5, 0.8333, 0.3419], ["H", 0.5, 0.3333, 0.3419], ["H", 0.6667, 0.6667, 0.3419], ["H", 0.8333, 0.0, 0.3419], ["H", 0.6667, 0.1667, 0.3419], ["H", 0.8333, 0.5, 0.3419], ["H", 0.0, 0.8333, 0.3419], ["H", 0.0, 0.3333, 0.3419], ["Si", 0.9986, 0.498, 0.9999], ["Si", 0.1654, 0.8278, 0.0006], ["Si", 0.0017, 0.0006, 0.0006], ["Si", 0.1642, 0.3298, 0.0002], ["Si", 0.3338, 0.6641, 0.0008], ["Si", 0.3311, 0.1642, 0.9999], ["Si", 0.4962, 0.498, 0.9995], ["Si", 0.6693, 0.8341, 0.9983], ["Si", 0.499, 0.9985, 0.9991], ["Si", 0.6643, 0.3342, 0.9982], ["Si", 0.8344, 0.6709, 0.9983], ["Si", 0.8304, 0.1642, 0.9988], ["C", 0.1662, 0.663, 0.014], ["C", 0.332, 0.9968, 0.0135], ["C", 0.1672, 0.1663, 0.0143], ["C", 0.3317, 0.4979, 0.014], ["C", 0.5008, 0.8325, 0.0128], ["C", 0.4985, 0.3323, 0.0133], ["C", 0.6656, 0.6659, 0.0128], ["C", 0.8333, 0.0, 0.0136], ["C", 0.665, 0.1673, 0.0128], ["C", 0.8321, 0.501, 0.0121], ["C", 0.0004, 0.8317, 0.0138], ["C", 0.9968, 0.331, 0.0134], ["Si", 0.1665, 0.6659, 0.0553], ["Si", 0.3332, 0.9996, 0.0549], ["Si", 0.1669, 0.1667, 0.0552], ["Si", 0.3332, 0.4997, 0.0551], ["Si", 0.5006, 0.8335, 0.0546], ["Si", 0.4998, 0.3331, 0.0547], ["Si", 0.6667, 0.6668, 0.0544], ["Si", 0.8331, 0.0, 0.0547], ["Si", 0.6664, 0.1671, 0.0544], ["Si", 0.8327, 0.5001, 0.0543], ["Si", 0.9998, 0.8328, 0.055], ["Si", 0.9991, 0.3326, 0.0548], ["C", 0.1667, 0.5, 0.0687], ["C", 0.3333, 0.8333, 0.0687], ["C", 0.1667, 1.0, 0.0687], ["C", 0.3333, 0.3333, 0.0687], ["C", 0.5, 0.6667, 0.0687], ["C", 0.5, 0.1667, 0.0687], ["C", 0.6667, 0.5, 0.0687], ["C", 0.8333, 0.8333, 0.0687], ["C", 0.6667, 1.0, 0.0687], ["C", 0.8333, 0.3333, 0.0687], ["C", 0.0, 0.6667, 0.0687], ["C", 0.0, 0.1667, 0.0687], ["Si", 0.1667, 0.5, 0.1101], ["Si", 0.3333, 0.8333, 0.1101], ["Si", 0.1667, 1.0, 0.1101], ["Si", 0.3333, 0.3333, 0.1101], ["Si", 0.5, 0.6667, 0.1101], ["Si", 0.5, 0.1667, 0.1101], ["Si", 0.6667, 0.5, 0.1101], ["Si", 0.8333, 0.8333, 0.1101], ["Si", 0.6667, 1.0, 0.1101], ["Si", 0.8333, 0.3333, 0.1101], ["Si", 0.0, 0.6667, 0.1101], ["Si", 0.0, 0.1667, 0.1101], ["C", 0.1667, 0.6667, 0.1239], ["C", 0.3333, 0.0, 0.1239], ["C", 0.1667, 0.1667, 0.1239], ["C", 0.3333, 0.5, 0.1239], ["C", 0.5, 0.8333, 0.1239], ["C", 0.5, 0.3333, 0.1239], ["C", 0.6667, 0.6667, 0.1239], ["C", 0.8333, 0.0, 0.1239], ["C", 0.6667, 0.1667, 0.1239], ["C", 0.8333, 0.5, 0.1239], ["C", 0.0, 0.8333, 0.1239], ["C", 0.0, 0.3333, 0.1239], ["Si", 0.1667, 0.6667, 0.1652], ["Si", 0.3333, 0.0, 0.1652], ["Si", 0.1667, 0.1667, 0.1652], ["Si", 0.3333, 0.5, 0.1652], ["Si", 0.5, 0.8333, 0.1652], ["Si", 0.5, 0.3333, 0.1652], ["Si", 0.6667, 0.6667, 0.1652], ["Si", 0.8333, 0.0, 0.1652], ["Si", 0.6667, 0.1667, 0.1652], ["Si", 0.8333, 0.5, 0.1652], ["Si", 0.0, 0.8333, 0.1652], ["Si", 0.0, 0.3333, 0.1652], ["C", 1.0, 0.5, 0.1789], ["C", 0.1667, 0.8333, 0.1789], ["C", 0.0, 0.0, 0.1789], ["C", 0.1667, 0.3333, 0.1789], ["C", 0.3333, 0.6667, 0.1789], ["C", 0.3333, 0.1667, 0.1789], ["C", 0.5, 0.5, 0.1789], ["C", 0.6667, 0.8333, 0.1789], ["C", 0.5, 1.0, 0.1789], ["C", 0.6667, 0.3333, 0.1789], ["C", 0.8333, 0.6667, 0.1789], ["C", 0.8333, 0.1667, 0.1789], ["Si", 1.0, 0.5, 0.2203], ["Si", 0.1667, 0.8333, 0.2203], ["Si", 0.0, 0.0, 0.2203], ["Si", 0.1667, 0.3333, 0.2203], ["Si", 0.3333, 0.6667, 0.2203], ["Si", 0.3333, 0.1667, 0.2203], ["Si", 0.5, 0.5, 0.2203], ["Si", 0.6667, 0.8333, 0.2203], ["Si", 0.5, 1.0, 0.2203], ["Si", 0.6667, 0.3333, 0.2203], ["Si", 0.8333, 0.6667, 0.2203], ["Si", 0.8333, 0.1667, 0.2203], ["C", 0.1667, 0.6667, 0.2341], ["C", 0.3333, 0.0, 0.2341], ["C", 0.1667, 0.1667, 0.2341], ["C", 0.3333, 0.5, 0.2341], ["C", 0.5, 0.8333, 0.2341], ["C", 0.5, 0.3333, 0.2341], ["C", 0.6667, 0.6667, 0.2341], ["C", 0.8333, 0.0, 0.2341], ["C", 0.6667, 0.1667, 0.2341], ["C", 0.8333, 0.5, 0.2341], ["C", 0.0, 0.8333, 0.2341], ["C", 0.0, 0.3333, 0.2341], ["H", 0.1667, 0.6667, 0.2575], ["H", 0.3333, 0.0, 0.2575], ["H", 0.1667, 0.1667, 0.2575], ["H", 0.3333, 0.5, 0.2575], ["H", 0.5, 0.8333, 0.2575], ["H", 0.5, 0.3333, 0.2575], ["H", 0.6667, 0.6667, 0.2575], ["H", 0.8333, 0.0, 0.2575], ["H", 0.6667, 0.1667, 0.2575], ["H", 0.8333, 0.5, 0.2575], ["H", 0.0, 0.8333, 0.2575], ["H", 0.0, 0.3333, 0.2575], ["Mg", 0.6934, 0.3522, 0.8336], ["Ti", 0.8993, 0.9584, 0.7652], ["O", 0.4634, 0.7075, 0.88], ["O", 0.6916, 0.4587, 0.7974], ["O", 0.4857, 0.4879, 0.6349], ["O", 0.0116, 0.9962, 0.9655], ["O", 0.4879, 0.4955, 0.9636], ["O", 0.7771, 0.4853, 0.7389], ["O", 0.1612, 0.3288, 0.9649], ["O", 0.9893, 0.4429, 0.7469], ["O", 0.3288, 0.1505, 0.9642], ["Mg", 0.0395, 0.3107, 0.7748], ["O", 0.5846, 0.3146, 0.8682], ["Ti", 0.3236, 0.629, 0.7866], ["O", 0.2342, 0.5913, 0.6919], ["O", 0.6821, 0.8471, 0.9627], ["Ti", 0.3154, 0.7489, 0.8767], ["O", 0.8223, 0.1702, 0.6341], ["O", 0.6579, 0.8324, 0.6341], ["O", 0.1546, 0.497, 0.9199], ["O", 0.6206, 0.1439, 0.837], ["O", 0.83, 0.681, 0.9622], ["Mg", 0.807, 0.063, 0.8829], ["O", 0.6681, 0.4505, 0.6871], ["O", 0.2795, 0.337, 0.9017], ["Ti", 0.3536, 0.1492, 0.7745], ["O", 0.8958, 0.5292, 0.8381], ["Mg", 0.1258, 0.3902, 0.8834], ["Ti", 0.1066, 0.435, 0.7188], ["O", 0.6899, 0.6872, 0.8449], ["Ti", 0.0206, 0.4632, 0.8327], ["Ti", 0.8484, 0.461, 0.7743], ["Mg", 0.1615, 0.1358, 0.8166], ["O", 0.2471, 0.1123, 0.7423], ["O", 0.3757, 0.3851, 0.6845], ["Mg", 0.8347, 0.5233, 0.6578], ["O", 0.9869, 0.1965, 0.9041], ["O", 0.7493, 0.8717, 0.904], ["Mg", 0.3202, 0.4981, 0.6577], ["Ti", 0.6343, 0.7071, 0.884], ["O", 0.9517, 0.8616, 0.7392], ["O", 0.5059, 0.0038, 0.9632], ["O", 0.6324, 0.9547, 0.7946], ["O", 0.1221, 0.1348, 0.8567], ["O", 0.3895, 0.924, 0.8583], ["O", 0.9909, 0.3034, 0.6925], ["Mg", 0.9543, 0.6659, 0.7283], ["O", 0.9684, 0.6489, 0.7831], ["O", 0.9908, 0.0143, 0.6351], ["O", 0.1592, 0.3355, 0.6361], ["O", 0.0581, 0.9641, 0.911], ["Ti", 0.6708, 0.8169, 0.8177], ["O", 0.4933, 0.8938, 0.733], ["Mg", 0.4613, 0.3464, 0.8928], ["O", 0.1838, 0.8389, 0.6356], ["Ti", 0.1571, 0.6814, 0.6613], ["Ti", 0.6123, 0.0333, 0.7571], ["O", 0.6624, 0.36, 0.6353], ["O", 0.1761, 0.799, 0.7371], ["Ti", 0.3126, 0.7646, 0.7196], ["Ti", 0.3313, 0.026, 0.664], ["O", 0.316, 0.8539, 0.6837], ["O", 0.6829, 0.1934, 0.7291], ["O", 0.2494, 0.7761, 0.9106], ["Mg", 0.8279, 0.8581, 0.6561], ["O", 0.1645, 0.8114, 0.9643], ["Ti", 0.1778, 0.6508, 0.943], ["O", 0.3487, 0.2873, 0.7973], ["O", 0.4945, 0.3453, 0.745], ["O", 0.326, 0.6547, 0.964], ["O", 0.9521, 0.2954, 0.851], ["O", 0.2203, 0.0, 0.7979], ["O", 0.0088, 0.5019, 0.9636], ["O", 0.8681, 0.3207, 0.7969], ["O", 0.499, 0.6398, 0.7963], ["O", 0.6479, 0.0867, 0.9012], ["Mg", 0.5195, 0.4648, 0.7841], ["O", 0.8315, 0.6851, 0.6367], ["Mg", 0.6606, 0.9963, 0.9414], ["Ti", 0.4999, 0.3522, 0.6619], ["O", 0.8264, 0.1633, 0.9628], ["Mg", 0.4622, 0.9778, 0.8161], ["Mg", 0.8245, 0.1366, 0.7102], ["O", 0.8109, 0.8151, 0.7946], ["Mg", 0.6628, 0.5183, 0.9452], ["O", 0.493, 0.0073, 0.6362], ["Mg", 0.138, 0.95, 0.7191], ["Mg", 0.3104, 0.2944, 0.7222], ["Mg", 0.7915, 0.1397, 0.8217], ["Mg", 0.6596, 0.9979, 0.6531], ["O", 0.1791, 0.0126, 0.6802], ["O", 0.4722, 0.1875, 0.6876], ["O", 0.3159, 0.7841, 0.7986], ["Mg", 0.8301, 0.6529, 0.8172], ["O", 0.6532, 0.3404, 0.9619], ["Ti", 0.619, 0.3278, 0.7193], ["O", 0.1606, 0.4749, 0.802], ["O", 0.0076, 0.117, 0.7887], ["O", 0.0078, 0.5321, 0.6358], ["Ti", 0.5296, 0.1204, 0.8773], ["Mg", 0.9971, 0.3126, 0.9425], ["Mg", 0.318, 0.461, 0.9398], ["O", 0.7515, 0.9623, 0.844], ["O", 0.8055, 0.0041, 0.6804], ["Mg", 0.8583, 0.8631, 0.94], ["O", 0.3073, 0.6556, 0.636], ["O", 0.4117, 0.1413, 0.9053], ["Mg", 0.9835, 0.1782, 0.6572], ["O", 0.1735, 0.5755, 0.8589], ["O", 0.1637, 0.3291, 0.7394], ["O", 0.3581, 0.1789, 0.6355], ["O", 0.7971, 0.0329, 0.7473], ["O", 0.6033, 0.5519, 0.9057], ["Mg", 0.4953, 0.1612, 0.9444], ["Ti", 0.1234, 0.1385, 0.895], ["Mg", 0.1641, 0.8123, 0.781], ["O", 0.2932, 0.6194, 0.7471], ["O", 0.008, 0.6491, 0.6863], ["O", 0.4971, 0.0932, 0.7766], ["Mg", 0.1697, 0.981, 0.9453]]}, "structure_after_r2scan": {"lattice_angstrom": [[9.228, 5.328, 0.0], [-9.228, 5.328, 0.0], [0.0, 0.0, 45.723]], "sites_fractional": [["Si", 0.0026, 0.5062, 0.5992], ["Si", 0.1692, 0.8379, 0.5992], ["Si", 0.0006, 0.0047, 0.5996], ["Si", 0.1666, 0.3356, 0.6], ["Si", 0.3313, 0.6687, 0.5998], ["Si", 0.3375, 0.1721, 0.5989], ["Si", 0.5009, 0.5023, 0.5987], ["Si", 0.6645, 0.8346, 0.5988], ["Si", 0.4993, 0.0039, 0.6005], ["Si", 0.6677, 0.3393, 0.5993], ["Si", 0.8336, 0.6731, 0.6004], ["Si", 0.8326, 0.1708, 0.5991], ["C", 0.1678, 0.6711, 0.5854], ["C", 0.3342, 0.0038, 0.586], ["C", 0.1691, 0.1703, 0.5861], ["C", 0.3337, 0.5032, 0.5862], ["C", 0.4976, 0.836, 0.5863], ["C", 0.5013, 0.337, 0.585], ["C", 0.6667, 0.6688, 0.5856], ["C", 0.8329, 0.0028, 0.5852], ["C", 0.6653, 0.1704, 0.5861], ["C", 0.8353, 0.5055, 0.5863], ["C", 0.0018, 0.8372, 0.5864], ["C", 0.001, 0.338, 0.5861], ["Si", 0.1668, 0.6674, 0.5442], ["Si", 0.3335, 0.0005, 0.5444], ["Si", 0.1671, 0.1672, 0.5446], ["Si", 0.3333, 0.5006, 0.5446], ["Si", 0.4993, 0.8338, 0.5446], ["Si", 0.5001, 0.3338, 0.544], ["Si", 0.6668, 0.6668, 0.5444], ["Si", 0.8332, 0.0004, 0.5444], ["Si", 0.6661, 0.167, 0.5446], ["Si", 0.8337, 0.501, 0.5446], ["Si", 0.0002, 0.8337, 0.5447], ["Si", 0.0001, 0.3341, 0.5446], ["C", 0.1667, 0.5, 0.5306], ["C", 0.3333, 0.8333, 0.5306], ["C", 0.1667, 1.0, 0.5306], ["C", 0.3333, 0.3333, 0.5306], ["C", 0.5, 0.6667, 0.5306], ["C", 0.5, 0.1667, 0.5306], ["C", 0.6667, 0.5, 0.5306], ["C", 0.8333, 0.8333, 0.5306], ["C", 0.6667, 1.0, 0.5306], ["C", 0.8333, 0.3333, 0.5306], ["C", 0.0, 0.6667, 0.5306], ["C", 0.0, 0.1667, 0.5306], ["Si", 0.1667, 0.5, 0.4892], ["Si", 0.3333, 0.8333, 0.4892], ["Si", 0.1667, 1.0, 0.4892], ["Si", 0.3333, 0.3333, 0.4892], ["Si", 0.5, 0.6667, 0.4892], ["Si", 0.5, 0.1667, 0.4892], ["Si", 0.6667, 0.5, 0.4892], ["Si", 0.8333, 0.8333, 0.4892], ["Si", 0.6667, 1.0, 0.4892], ["Si", 0.8333, 0.3333, 0.4892], ["Si", 0.0, 0.6667, 0.4892], ["Si", 0.0, 0.1667, 0.4892], ["C", 0.1667, 0.6667, 0.4754], ["C", 0.3333, 0.0, 0.4754], ["C", 0.1667, 0.1667, 0.4754], ["C", 0.3333, 0.5, 0.4754], ["C", 0.5, 0.8333, 0.4754], ["C", 0.5, 0.3333, 0.4754], ["C", 0.6667, 0.6667, 0.4754], ["C", 0.8333, 0.0, 0.4754], ["C", 0.6667, 0.1667, 0.4754], ["C", 0.8333, 0.5, 0.4754], ["C", 0.0, 0.8333, 0.4754], ["C", 0.0, 0.3333, 0.4754], ["Si", 0.1667, 0.6667, 0.4341], ["Si", 0.3333, 0.0, 0.4341], ["Si", 0.1667, 0.1667, 0.4341], ["Si", 0.3333, 0.5, 0.4341], ["Si", 0.5, 0.8333, 0.4341], ["Si", 0.5, 0.3333, 0.4341], ["Si", 0.6667, 0.6667, 0.4341], ["Si", 0.8333, 0.0, 0.4341], ["Si", 0.6667, 0.1667, 0.4341], ["Si", 0.8333, 0.5, 0.4341], ["Si", 0.0, 0.8333, 0.4341], ["Si", 0.0, 0.3333, 0.4341], ["C", 1.0, 0.5, 0.4205], ["C", 0.1667, 0.8333, 0.4205], ["C", 0.0, 0.0, 0.4205], ["C", 0.1667, 0.3333, 0.4205], ["C", 0.3333, 0.6667, 0.4205], ["C", 0.3333, 0.1667, 0.4205], ["C", 0.5, 0.5, 0.4205], ["C", 0.6667, 0.8333, 0.4205], ["C", 0.5, 1.0, 0.4205], ["C", 0.6667, 0.3333, 0.4205], ["C", 0.8333, 0.6667, 0.4205], ["C", 0.8333, 0.1667, 0.4205], ["Si", 1.0, 0.5, 0.3791], ["Si", 0.1667, 0.8333, 0.3791], ["Si", 0.0, 0.0, 0.3791], ["Si", 0.1667, 0.3333, 0.3791], ["Si", 0.3333, 0.6667, 0.3791], ["Si", 0.3333, 0.1667, 0.3791], ["Si", 0.5, 0.5, 0.3791], ["Si", 0.6667, 0.8333, 0.3791], ["Si", 0.5, 1.0, 0.3791], ["Si", 0.6667, 0.3333, 0.3791], ["Si", 0.8333, 0.6667, 0.3791], ["Si", 0.8333, 0.1667, 0.3791], ["C", 0.1667, 0.6667, 0.3653], ["C", 0.3333, 0.0, 0.3653], ["C", 0.1667, 0.1667, 0.3653], ["C", 0.3333, 0.5, 0.3653], ["C", 0.5, 0.8333, 0.3653], ["C", 0.5, 0.3333, 0.3653], ["C", 0.6667, 0.6667, 0.3653], ["C", 0.8333, 0.0, 0.3653], ["C", 0.6667, 0.1667, 0.3653], ["C", 0.8333, 0.5, 0.3653], ["C", 0.0, 0.8333, 0.3653], ["C", 0.0, 0.3333, 0.3653], ["H", 0.1667, 0.6667, 0.3419], ["H", 0.3333, 0.0, 0.3419], ["H", 0.1667, 0.1667, 0.3419], ["H", 0.3333, 0.5, 0.3419], ["H", 0.5, 0.8333, 0.3419], ["H", 0.5, 0.3333, 0.3419], ["H", 0.6667, 0.6667, 0.3419], ["H", 0.8333, 0.0, 0.3419], ["H", 0.6667, 0.1667, 0.3419], ["H", 0.8333, 0.5, 0.3419], ["H", 0.0, 0.8333, 0.3419], ["H", 0.0, 0.3333, 0.3419], ["Si", 0.9994, 0.4951, 0.9999], ["Si", 0.1656, 0.8231, 0.0006], ["Si", 0.0005, 0.9972, 0.0007], ["Si", 0.1644, 0.3265, 0.0006], ["Si", 0.3338, 0.6615, 0.0014], ["Si", 0.3307, 0.1617, 0.0003], ["Si", 0.496, 0.4954, 0.9993], ["Si", 0.6691, 0.8317, 0.9986], ["Si", 0.4987, 0.9959, 1.0], ["Si", 0.6647, 0.3308, 0.9989], ["Si", 0.8331, 0.6659, 0.9985], ["Si", 0.8309, 0.1625, 0.9994], ["C", 0.1662, 0.66, 0.0143], ["C", 0.3312, 0.9941, 0.0136], ["C", 0.1664, 0.163, 0.0145], ["C", 0.3317, 0.4953, 0.0139], ["C", 0.5008, 0.83, 0.013], ["C", 0.4984, 0.3301, 0.0133], ["C", 0.6652, 0.6634, 0.0127], ["C", 0.8331, 0.9977, 0.0137], ["C", 0.6653, 0.1647, 0.0133], ["C", 0.8329, 0.4981, 0.0122], ["C", 0.0001, 0.8285, 0.0135], ["C", 0.9976, 0.3289, 0.0135], ["Si", 0.1664, 0.6654, 0.0554], ["Si", 0.3328, 0.9989, 0.055], ["Si", 0.1667, 0.166, 0.0553], ["Si", 0.3333, 0.4991, 0.0552], ["Si", 0.5005, 0.8329, 0.0548], ["Si", 0.4997, 0.3328, 0.0547], ["Si", 0.6664, 0.6662, 0.0544], ["Si", 0.8332, 0.9996, 0.0548], ["Si", 0.6665, 0.1666, 0.0547], ["Si", 0.833, 0.4997, 0.0544], ["Si", 0.9998, 0.8322, 0.0549], ["Si", 0.9992, 0.3323, 0.0549], ["C", 0.1667, 0.5, 0.0687], ["C", 0.3333, 0.8333, 0.0687], ["C", 0.1667, 1.0, 0.0687], ["C", 0.3333, 0.3333, 0.0687], ["C", 0.5, 0.6667, 0.0687], ["C", 0.5, 0.1667, 0.0687], ["C", 0.6667, 0.5, 0.0687], ["C", 0.8333, 0.8333, 0.0687], ["C", 0.6667, 1.0, 0.0687], ["C", 0.8333, 0.3333, 0.0687], ["C", 0.0, 0.6667, 0.0687], ["C", 0.0, 0.1667, 0.0687], ["Si", 0.1667, 0.5, 0.1101], ["Si", 0.3333, 0.8333, 0.1101], ["Si", 0.1667, 1.0, 0.1101], ["Si", 0.3333, 0.3333, 0.1101], ["Si", 0.5, 0.6667, 0.1101], ["Si", 0.5, 0.1667, 0.1101], ["Si", 0.6667, 0.5, 0.1101], ["Si", 0.8333, 0.8333, 0.1101], ["Si", 0.6667, 1.0, 0.1101], ["Si", 0.8333, 0.3333, 0.1101], ["Si", 0.0, 0.6667, 0.1101], ["Si", 0.0, 0.1667, 0.1101], ["C", 0.1667, 0.6667, 0.1239], ["C", 0.3333, 0.0, 0.1239], ["C", 0.1667, 0.1667, 0.1239], ["C", 0.3333, 0.5, 0.1239], ["C", 0.5, 0.8333, 0.1239], ["C", 0.5, 0.3333, 0.1239], ["C", 0.6667, 0.6667, 0.1239], ["C", 0.8333, 0.0, 0.1239], ["C", 0.6667, 0.1667, 0.1239], ["C", 0.8333, 0.5, 0.1239], ["C", 0.0, 0.8333, 0.1239], ["C", 0.0, 0.3333, 0.1239], ["Si", 0.1667, 0.6667, 0.1652], ["Si", 0.3333, 0.0, 0.1652], ["Si", 0.1667, 0.1667, 0.1652], ["Si", 0.3333, 0.5, 0.1652], ["Si", 0.5, 0.8333, 0.1652], ["Si", 0.5, 0.3333, 0.1652], ["Si", 0.6667, 0.6667, 0.1652], ["Si", 0.8333, 0.0, 0.1652], ["Si", 0.6667, 0.1667, 0.1652], ["Si", 0.8333, 0.5, 0.1652], ["Si", 0.0, 0.8333, 0.1652], ["Si", 0.0, 0.3333, 0.1652], ["C", 1.0, 0.5, 0.1789], ["C", 0.1667, 0.8333, 0.1789], ["C", 0.0, 0.0, 0.1789], ["C", 0.1667, 0.3333, 0.1789], ["C", 0.3333, 0.6667, 0.1789], ["C", 0.3333, 0.1667, 0.1789], ["C", 0.5, 0.5, 0.1789], ["C", 0.6667, 0.8333, 0.1789], ["C", 0.5, 1.0, 0.1789], ["C", 0.6667, 0.3333, 0.1789], ["C", 0.8333, 0.6667, 0.1789], ["C", 0.8333, 0.1667, 0.1789], ["Si", 1.0, 0.5, 0.2203], ["Si", 0.1667, 0.8333, 0.2203], ["Si", 0.0, 0.0, 0.2203], ["Si", 0.1667, 0.3333, 0.2203], ["Si", 0.3333, 0.6667, 0.2203], ["Si", 0.3333, 0.1667, 0.2203], ["Si", 0.5, 0.5, 0.2203], ["Si", 0.6667, 0.8333, 0.2203], ["Si", 0.5, 1.0, 0.2203], ["Si", 0.6667, 0.3333, 0.2203], ["Si", 0.8333, 0.6667, 0.2203], ["Si", 0.8333, 0.1667, 0.2203], ["C", 0.1667, 0.6667, 0.2341], ["C", 0.3333, 0.0, 0.2341], ["C", 0.1667, 0.1667, 0.2341], ["C", 0.3333, 0.5, 0.2341], ["C", 0.5, 0.8333, 0.2341], ["C", 0.5, 0.3333, 0.2341], ["C", 0.6667, 0.6667, 0.2341], ["C", 0.8333, 0.0, 0.2341], ["C", 0.6667, 0.1667, 0.2341], ["C", 0.8333, 0.5, 0.2341], ["C", 0.0, 0.8333, 0.2341], ["C", 0.0, 0.3333, 0.2341], ["H", 0.1667, 0.6667, 0.2575], ["H", 0.3333, 0.0, 0.2575], ["H", 0.1667, 0.1667, 0.2575], ["H", 0.3333, 0.5, 0.2575], ["H", 0.5, 0.8333, 0.2575], ["H", 0.5, 0.3333, 0.2575], ["H", 0.6667, 0.6667, 0.2575], ["H", 0.8333, 0.0, 0.2575], ["H", 0.6667, 0.1667, 0.2575], ["H", 0.8333, 0.5, 0.2575], ["H", 0.0, 0.8333, 0.2575], ["H", 0.0, 0.3333, 0.2575], ["Mg", 0.6977, 0.2974, 0.8304], ["Ti", 0.9118, 0.9267, 0.7641], ["O", 0.4733, 0.6763, 0.878], ["O", 0.7066, 0.4168, 0.7949], ["O", 0.4919, 0.4889, 0.6351], ["O", 0.0071, 0.9899, 0.9655], ["O", 0.4881, 0.4904, 0.9632], ["O", 0.8024, 0.4599, 0.7378], ["O", 0.1607, 0.32, 0.9653], ["O", 0.006, 0.3926, 0.7467], ["O", 0.3271, 0.1478, 0.9644], ["Mg", 0.063, 0.2749, 0.7741], ["O", 0.5467, 0.2511, 0.8581], ["Ti", 0.3433, 0.596, 0.785], ["O", 0.2395, 0.5811, 0.6911], ["O", 0.6828, 0.8451, 0.9627], ["Ti", 0.3248, 0.7192, 0.876], ["O", 0.8292, 0.1703, 0.6345], ["O", 0.6597, 0.8323, 0.6342], ["O", 0.158, 0.4781, 0.9195], ["O", 0.6582, 0.102, 0.8405], ["O", 0.826, 0.6699, 0.9623], ["Mg", 0.7964, 0.0168, 0.8824], ["O", 0.6791, 0.449, 0.6876], ["O", 0.2791, 0.3071, 0.9005], ["Ti", 0.3676, 0.1033, 0.7746], ["O", 0.8893, 0.4726, 0.8408], ["Mg", 0.1263, 0.3677, 0.8831], ["Ti", 0.1386, 0.4075, 0.7198], ["O", 0.6983, 0.6423, 0.8431], ["Ti", 0.0314, 0.4352, 0.8303], ["Ti", 0.8669, 0.4207, 0.7727], ["Mg", 0.1776, 0.0977, 0.816], ["O", 0.2806, 0.0609, 0.7403], ["O", 0.3824, 0.376, 0.6842], ["Mg", 0.8402, 0.5257, 0.6569], ["O", 0.9812, 0.168, 0.9024], ["O", 0.7594, 0.8271, 0.9019], ["Mg", 0.323, 0.4907, 0.6571], ["Ti", 0.6416, 0.6683, 0.8817], ["O", 0.9715, 0.8423, 0.7371], ["O", 0.5042, 0.0002, 0.9642], ["O", 0.6557, 0.9188, 0.7934], ["O", 0.1309, 0.0948, 0.8556], ["O", 0.3991, 0.8951, 0.8572], ["O", 0.0196, 0.2882, 0.6924], ["Mg", 0.9503, 0.6464, 0.7254], ["O", 0.9921, 0.5948, 0.7887], ["O", 0.9963, 0.0086, 0.635], ["O", 0.1638, 0.3334, 0.6356], ["O", 0.0689, 0.9471, 0.9116], ["Ti", 0.6893, 0.7762, 0.8158], ["O", 0.4995, 0.8677, 0.7337], ["Mg", 0.4595, 0.3109, 0.8878], ["O", 0.1899, 0.842, 0.6361], ["Ti", 0.1637, 0.6806, 0.66], ["Ti", 0.6301, 0.0068, 0.7565], ["O", 0.668, 0.3605, 0.6351], ["O", 0.1709, 0.7468, 0.7383], ["Ti", 0.3172, 0.7372, 0.7192], ["Ti", 0.3411, 0.0292, 0.6632], ["O", 0.3065, 0.8522, 0.687], ["O", 0.6942, 0.1689, 0.7296], ["O", 0.2658, 0.7576, 0.9094], ["Mg", 0.8298, 0.8534, 0.6552], ["O", 0.1665, 0.8029, 0.9641], ["Ti", 0.1817, 0.64, 0.9427], ["O", 0.3608, 0.2454, 0.7953], ["O", 0.5098, 0.3184, 0.7422], ["O", 0.3266, 0.6521, 0.9645], ["O", 0.9858, 0.2709, 0.8476], ["O", 0.2287, 0.9575, 0.7971], ["O", 0.013, 0.4964, 0.9634], ["O", 0.8809, 0.281, 0.7961], ["O", 0.5155, 0.6009, 0.7946], ["O", 0.6489, 0.0492, 0.9014], ["Mg", 0.5317, 0.4231, 0.7818], ["O", 0.8329, 0.6829, 0.6363], ["Mg", 0.6598, 0.9961, 0.9434], ["Ti", 0.5121, 0.3563, 0.6613], ["O", 0.827, 0.1619, 0.9634], ["Mg", 0.4964, 0.9427, 0.8168], ["Mg", 0.8483, 0.1292, 0.711], ["O", 0.8304, 0.7762, 0.7925], ["Mg", 0.6604, 0.5048, 0.9448], ["O", 0.4963, 0.0052, 0.6368], ["Mg", 0.1615, 0.9055, 0.7147], ["Mg", 0.3096, 0.2269, 0.7156], ["Mg", 0.8251, 0.1029, 0.8212], ["Mg", 0.6677, 0.9999, 0.6533], ["O", 0.2074, 0.0432, 0.6836], ["O", 0.4916, 0.1837, 0.6862], ["O", 0.3416, 0.7524, 0.7982], ["Mg", 0.838, 0.6007, 0.8179], ["O", 0.6544, 0.334, 0.9627], ["Ti", 0.6344, 0.3102, 0.7174], ["O", 0.1807, 0.4443, 0.8003], ["O", 0.0204, 0.0802, 0.7888], ["O", 0.0119, 0.5324, 0.6358], ["Ti", 0.5306, 0.0823, 0.8764], ["Mg", 0.9985, 0.3014, 0.9425], ["Mg", 0.3155, 0.431, 0.9384], ["O", 0.7715, 0.9181, 0.8429], ["O", 0.8112, 0.9974, 0.6802], ["Mg", 0.8533, 0.8474, 0.9412], ["O", 0.3096, 0.6548, 0.6362], ["O", 0.4395, 0.1304, 0.9056], ["Mg", 0.9924, 0.1718, 0.656], ["O", 0.1801, 0.5539, 0.8576], ["O", 0.1865, 0.2879, 0.7383], ["O", 0.3635, 0.1781, 0.6354], ["O", 0.8157, 0.0111, 0.7466], ["O", 0.6041, 0.51, 0.9031], ["Mg", 0.495, 0.1575, 0.9459], ["Ti", 0.1196, 0.1119, 0.8935], ["Mg", 0.1782, 0.7686, 0.7819], ["O", 0.3079, 0.5876, 0.7451], ["O", 0.0139, 0.6573, 0.6849], ["O", 0.5241, 0.0664, 0.7801], ["Mg", 0.1666, 0.9734, 0.9477]]}, "definitions": "The barrier for holes is the channel's valence edge less the insulator's, and that for electrons is the insulator's conduction edge less the channel's. By our own rule, the glass's valence edge passes over one filled level for every 20 anions, which in oxides usually puts it 0.2 to 0.7 eV under the highest, and with nitrogen can put it further. Its conduction edge passes over up to as many empty levels that are spread over fewer than ten atoms.", "run_times": ["r²SCAN and HSE06 on the channel's crystal (8 atoms): 8 s on 16 vCPUs (Intel Xeon).", "melt, quench and vibrations of the glass with PET-MAD, 6 runs (120 atoms): 4,976 to 8,808 s each on 4 vCPUs (AMD EPYC).", "r²SCAN relaxation of the glass in the DFT code, 6 runs (120 atoms): 245 to 860 s each on 16 vCPUs (AMD EPYC, Intel Xeon).", "levels of the glass in the DFT code, once with HSE06 and twice with dielectric-dependent PBE0, 6 runs (120 atoms): 356 to 1,437 s each on 16 vCPUs (AMD EPYC, Intel Xeon).", "melt and quench of the insulator on the channel with PET-MAD, 10 runs (288 atoms): 766 to 1,817 s each on 16 vCPUs (AMD EPYC, Intel Xeon).", "r²SCAN relaxation of the stack in the DFT code, 10 runs (384 atoms): 194 to 613 s each on 16 vCPUs (AMD EPYC, Intel Xeon)."]}